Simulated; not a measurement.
{"property": "XPS core-level shifts at a defect", "host": "rock-salt MgO", "formula": "MgO", "space_group": "Fm-3m", "defect": "B on a site of Mg next to F on a site of O", "symbol": "B_Mg–F_O(0)", "charge": 0, "series": ["Core-level shifts of B in rock-salt MgO", "Core-level shifts of F in rock-salt MgO", "Core-level shifts of the host's atoms around a guest on a site of Mg next to F on a site of O in rock-salt MgO"], "method": "Every value is calculated by DFT, and not measured, in the plane-wave PAW program VASP 6.6.1. The cell has 160 sites, on a lattice from r²SCAN in our DFT code, with one mean-value k-point, a cutoff of 410 eV and the PAW files B_GW, F, Mg_GW and O. The start is the lowest state of this charge in an earlier search of many sites, shapes and spins, in r²SCAN and HSE06. Its relaxation is in the meta-GGA r²SCAN, as a closed shell. That state's bonds, charges and core levels are used to choose at most three atoms, within 5.5 Å of the defect. On that structure, r²SCAN, the screened hybrid HSE06 and the GGA PBEsol give each one's binding energy as the difference of two total energies (ΔSCF), without and with a whole core hole. Its electron leaves the cell, the valence electrons relax, and the atoms and the other core electrons are held. The hole has no spin, and there is no spin–orbit coupling. Such an energy holds a constant of the PAW file, so only its shift is given, from a reference in the same supercell. Our own code aligns each cell with the perfect one by its far atoms' core levels, and takes out the potential of a charged defect's images, as Kumagai and Oba's point charges (Phys. Rev. B 89, 195205) in the crystal's calculated static permittivity. Bader charges are from critic2, with the smooth valence density summed in the whole density's basins, so they can differ from all-electron ones. The warm-ups start from neutral atoms' density, which in a charged cell draws a harmless warning from VASP's mixer (BRMIX).", "definitions": "A positive shift is to a higher binding energy. It's that between two peaks of one sample, with one Fermi level, in the limit of few defects. A defect that moves the Fermi level also moves all the peaks together, which isn't counted. A charged defect's own potential is counted, with no screening by free carriers or by a nearby defect of the other sign. The initial-state part is from the Kohn–Sham core level in the ground state, and the screening part is the rest, which is negative where the electrons screen the hole better than at the reference. The final state is the one that an SCF with a closed shell reached, and there are no satellites, widths or intensities. Few atoms lie beside a dilute defect, so a shift doesn't show that its peak could be seen. A small v is a vacancy.", "lab_check": "This method missed its lab check, whose mark was a mean miss of 25%. On 36 shifts of a host's atom with one or two known bonds changed, r²SCAN's mean miss was 0.63 eV, or 56% of the measured shifts' mean size (59% in HSE06 and 52% in PBEsol). Of the 34 that were measured at 0.3 eV or more, it gave 33 the right sign and 1 almost no shift, but it gave the smaller shift of Si–H in silicon the wrong sign. All are lines of O, C, Si, Ge or As, so no metal's line was checked, and none was measured at a lone defect in a bulk crystal. They are of the same bond at a surface, at an interface or in a film, where its strain, screening and charge differ. Our shift was too large in 13 of the 14 where our defect was charged (mostly O–H), and too small in 15 of the 22 where it was neutral. On 6 shifts between two forms of a guest, mostly in heavily doped or implanted samples, r²SCAN's mean miss was 2.55 eV (89%), with every sign right. Most of that miss is from two shifts in SiO₂ between forms of opposite charge, which it made about 2.5 times too large.", "known_error": "In our tests in r²SCAN, a cell about twice as large moved 35 shifts at 16 charged defects by a mean 0.02 eV (1.5% of their mean size) and at most 0.08, and 12 shifts at 6 neutral ones by a mean 0.04 eV (6%) and at most 0.15, at a deep defect in silicon. A cutoff of 600 eV with harder PAW files for the light elements moved 20 shifts by a mean 0.01 eV (0.7%). Like atoms' core levels in the perfect cells differ by up to 0.04 eV, and mostly by under 0.01, so a shift of under 0.1 eV means little. Searching 61 defects again, with three times the random moves, found a lower state at 7 of their 183 stable charges (4%).", "notes": ["In our test on one pair of gas molecules, the frozen core of this PAW file for B made the B 1s shift 7% larger than all-electron ΔSCF's in PySCF."], "lines": [{"line": "B 1s", "atom": "B1", "which": "the defect's own B", "neighbours_in_r²SCAN": "2 O at 1.46 to 1.47 Å and 3 Mg at 2.30 to 2.35 Å", "Bader_charge_in_r²SCAN_e": 0.91, "against": "the line of B_Mg(+1) in the same crystal", "shift_eV": {"r²SCAN": -3.55, "HSE06": -3.44, "PBEsol": -3.08}, "agreement_between_methods": "The three methods agree on the sign. They span 0.47 eV, or 14% of their mean size.", "parts_in_r²SCAN_eV": {"initial_state": -2.81, "screening": -0.74}, "alignment_and_images_included_in_r²SCAN_eV": -0.36, "reference_sites_in_r²SCAN": [{"neighbours": "3 O at 1.41 Å and 3 Mg at 2.44 Å", "Bader_charge_e": 2.34}]}, {"line": "F 1s", "atom": "F2", "which": "the defect's own F", "neighbours_in_r²SCAN": "3 Mg at 1.86 to 1.98 Å", "Bader_charge_in_r²SCAN_e": -0.94, "against": "the line of F_O(+1) in the same crystal", "shift_eV": {"r²SCAN": -2.05, "HSE06": -2.03, "PBEsol": -1.92}, "agreement_between_methods": "The three methods agree on the sign. They span 0.13 eV, or 6% of their mean size.", "parts_in_r²SCAN_eV": {"initial_state": -2.25, "screening": 0.2}, "alignment_and_images_included_in_r²SCAN_eV": -0.39, "reference_sites_in_r²SCAN": [{"neighbours": "6 Mg at 2.21 Å", "Bader_charge_e": -0.94}]}, {"line": "O 1s", "atom": "O3", "which": "the O whose bonds the defect changes most, or one of several such, which is on or near a site of its own, 1.5 Å from the nearest part of the defect", "neighbours_in_r²SCAN": "1 B at 1.46 Å and 5 Mg at 2.06 to 2.33 Å", "Bader_charge_in_r²SCAN_e": -1.69, "against": "the line of O in the perfect crystal", "shift_eV": {"r²SCAN": 1.2, "HSE06": 1.23, "PBEsol": 1.2}, "agreement_between_methods": "The three methods agree on the sign. They span 0.03 eV, or 2% of their mean size.", "parts_in_r²SCAN_eV": {"initial_state": 1.34, "screening": -0.14}, "alignment_and_images_included_in_r²SCAN_eV": -0.02, "reference_sites_in_r²SCAN": [{"neighbours": "6 Mg at 2.10 Å", "Bader_charge_e": -1.67}]}], "structure_in_r²SCAN": {"shape": "One B lies between the sites, with 2 O at 1.46 to 1.47 Å and 3 Mg at 2.30 to 2.35 Å. One F lies 0.63 Å from a 6-fold site of O, with 3 Mg at 1.86 to 1.98 Å. A 6-fold site of Mg is empty, 1.05 Å from the B and 2.62 Å from the F. Those two atoms are 2.59 Å apart.", "largest_force_eV_per_Å": 0.03, "triplet_above_the_closed_shell_at_this_structure_and_k_point_eV": 1.63, "nearest_and_most_shifted_atoms": {"columns": "atom, x, y and z (Å from the defect's middle), Bader charge (e), and initial-state shift (eV; B 1s, F 1s, Mg 2p and O 1s) from its own site in the perfect crystal, or for one of the defect's own atoms from its reference", "rows": ["B1 0.543 -0.563 0.601 +0.91 -2.81", "F2 -0.409 0.428 -1.596 -0.94 -2.25", "O3 0.084 -1.850 1.128 -1.69 +1.34", "O4 1.833 -0.090 1.121 -1.69 +1.33", "Mg5 -0.161 0.168 -3.417 +1.66 -0.06", "Mg6 -0.161 2.304 -1.059 +1.67 +0.04", "Mg7 -2.294 0.162 -1.060 +1.67 +0.07", "O8 -0.141 2.381 0.987 -1.64 -0.79", "O9 -2.382 0.141 0.986 -1.64 -0.78", "O10 -0.129 0.124 3.251 -1.64 -0.81", "Mg11 2.140 -2.144 1.082 +1.65 +0.23", "Mg12 -0.103 -1.968 -1.162 +1.66 +0.39", "Mg13 1.955 0.102 -1.156 +1.66 +0.42", "O14 -0.128 2.291 -3.291 -1.66 -0.21", "O15 -2.281 0.134 -3.282 -1.66 -0.20", "O16 -2.256 2.256 -1.110 -1.66 -0.09", "Mg17 -0.111 -4.108 1.012 +1.67 +0.39"]}, "references": {"B_Mg(+1)": "One B lies 0.91 Å from a 6-fold site of Mg, with 3 O at 1.41 Å and 3 Mg at 2.44 Å.", "F_O(+1)": "One F lies on a 6-fold site of O, with 6 Mg at 2.21 Å."}, "primitive_cell_Å": ["2.1019 -2.1019 0.0000", "-2.1019 0.0000 -2.1019", "2.1019 2.1019 0.0000"], "supercell_matrix": [[1, 4, 5], [-1, -2, 3], [3, -2, -1]], "nearest_image_Å": 12.6}, "run_times": ["r²SCAN relaxation in VASP, with core levels and a triplet's single point, 3 runs (160 atoms): 283 to 889 s each on 16 vCPUs (AMD EPYC, Intel Xeon).", "r²SCAN relaxation of the perfect cell in VASP, with core levels and Bader charges (160 atoms): 262 s on 16 vCPUs (AMD EPYC).", "r²SCAN single point in VASP, and its Bader charges in critic2, 4 runs (160 atoms): 145 to 300 s each on 16 vCPUs (AMD EPYC, Intel Xeon).", "r²SCAN single points without a core hole and with each, in VASP, from a semilocal warm-up, 4 runs (160 atoms): 268 to 532 s each on 16 vCPUs (AMD EPYC).", "HSE06 single point without a core hole, in VASP, from a semilocal warm-up, 4 runs (160 atoms): 462 to 763 s each on 16 vCPUs (AMD EPYC, Intel Xeon).", "HSE06 single point with a core hole, in VASP, from a semilocal warm-up, 6 runs (160 atoms): 473 to 730 s each on 16 vCPUs (AMD EPYC, Intel Xeon).", "PBEsol single points without a core hole and with each, in VASP, from a semilocal warm-up, 4 runs (160 atoms): 106 to 328 s each on 16 vCPUs (AMD EPYC, Intel Xeon).", "PBEsol single point without a core hole, in VASP, from a semilocal warm-up (160 atoms): 59 s on 16 vCPUs (AMD EPYC)."]}